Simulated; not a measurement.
{"formula": "ZnGaON", "space_group": "Pca2_1", "property": "Pockels effect", "method": {"name": "r²SCAN perturbation theory for χ⁽²⁾, the Raman tensors, the Born charges and the vibrations at Γ, in a clamped cell at 0 K and at low optical frequency", "program": "The DFT code, with our own scripts for combining those by Veithen, Gonze and Ghosez's formula", "known_error": "In our tests on ten bulk crystals with gaps over 1.5 eV in r²SCAN, a main entry was typically 16% from the measured one and 0.6 to 1.3 times it, but three or four times off against films of AlN and GaN, and other entries were rougher."}, "notes": ["r is in Voigt's notation, with x, y and z along a, b and c. Symmetry gives the entries that aren't listed, and all change sign in the inverted crystal.", "Each largest value is over all polarisations of the light and directions of the field. The field's sense, which isn't given, is the one that makes r positive, and its parts' signs follow that.", "A field E changes the refractive index n by −n³rE/2.", "r²SCAN can make the gap of an oxide of Zn far too narrow and the electrons' response too large, as in our tests it made ZnO's d₃₃ three times what Zu et al. (arXiv:2304.14532) measured.", "The remaining notes are on the crystal's structure and ground state.", "The gap of an oxide of Zn, Cd, In or tetravalent Sn in r²SCAN is often half the real one."], "values": {"largest_r_pm_per_V": 1.11, "largest_n3r_pm_per_V": 12.2, "largest_n3r_over_the_permittivity_along_the_field_pm_per_V": 1.15, "of_the_largest_r": {"light_polarised": "along c", "field": "along c", "electrons_part_pm_per_V": 0.61, "ions_part_pm_per_V": 0.5, "clamped_permittivity_along_the_field": 10.6, "vibrations_that_give_most": [{"frequency_cm-1": 615, "part_pm_per_V": 0.41, "kinetic_energy": "84% on N"}, {"frequency_cm-1": 589, "part_pm_per_V": 0.36, "kinetic_energy": "70% on N and 21% on O"}, {"frequency_cm-1": 363, "part_pm_per_V": -0.19, "kinetic_energy": "87% on O"}]}, "r_pm_per_V": {"r33": 1.11, "r13": -0.87, "r23": -0.76, "r51": -0.53, "r42": -0.38}, "electrons_parts_pm_per_V": {"r33": 0.61, "r13": -0.18, "r23": -0.13, "r51": -0.17, "r42": -0.12}, "ions_parts_pm_per_V": {"r33": 0.5, "r13": -0.69, "r23": -0.63, "r51": -0.36, "r42": -0.26}, "refractive_indices_for_light_polarised": {"along a": 2.202, "along b": 2.168, "along c": 2.226}}, "structure": {"cell": {"a": 5.561, "b": 6.41, "c": 5.206}, "sites": [["Zn", "4a", 0.0792, 0.1336, 0], ["Ga", "4a", 0.0876, 0.6168, 0.0008], ["O", "4a", 0.0735, 0.1325, 0.3904], ["N", "4a", 0.0905, 0.6184, 0.3694]], "relaxed_in": "r²SCAN", "starting_structure": "a calculated one from the Open Quantum Materials Database"}, "ground_state": {"method": "r²SCAN", "program": "dft", "energy_above_hull_meV_per_atom": 10, "magnetic_order": "none"}, "notes_on_the_results": {"notes": ["The electrons' response keeps r²SCAN's own gap, which is about 1.7 eV on its k-mesh, though a mesh can miss the band edges. The cell is clamped, as above its acoustic resonances, so the part that a piezoelectric strain adds is left out.", "The product n³r is largest for about the same light and field as r.", "The ratio of n³r to the clamped permittivity along the field is largest for about the same light and field as r.", "The remaining notes are on the crystal's structure and ground state.", "The crystal lies 10 meV per atom above another structure of this formula, one from our own calculations in space group P3m1."]}, "run_times": {"this_property": ["r²SCAN DFPT Raman tensors and χ⁽²⁾ with their ground state (16 atoms, 80 k-points, 294-point k-mesh for the density and further k-points of its own for the field's response): 8.5 min on 16 vCPUs (AMD EPYC).", "r²SCAN DFPT Γ-point phonons, permittivity and Born charges with their ground state (16 atoms, 96 k-points, further k-points of its own for the field's response): 70 s on 16 vCPUs (AMD EPYC).", "Together these used 2.6 vCPU-hours."]}}